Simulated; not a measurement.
{"formula": "BaSbSe2F", "space_group": "P-1", "property": "refractive index and optical absorption", "method": {"name": "r²SCAN+rVV10 by independent particles, moved to HSE06's gap, without excitons, local fields, phonons or spin–orbit coupling", "program": "dft", "known_error": "In our tests on 54 crystals with direct gaps over 1.2 eV, it missed the refractive index measured below the gap by 3% on average, while Abbe numbers were about a quarter too high, and absorption near the edge was often only half the measured."}, "notes": ["Local fields would lower the index and the absorption most for light polarised perpendicular to its layers. In our tests on four layered semiconductors, that index less the one within the layers was 0.2 to 0.6 too high, so a large birefringence may be half the real one, and a small one many times too small or of the wrong sign. If p, d or f levels of Sb form a band edge, spin–orbit coupling mixes them, which can brighten a weak or forbidden transition, though not one that parity forbids, and can shrink the spread between polarisations.", "The onsets share the error of HSE06's gap. In our tests on 150 semiconductors to which it gave 1 to 4 eV, HSE06 missed the measured gap by 0.3 eV on average, and was up to about 1 eV too narrow in ionic ones.", "Coordinates of k are in the reciprocal axes of the conventional cell.", "The remaining notes are on the crystal's structure and ground state.", "The gap in r²SCAN+rVV10 is typically 20 to 30% too narrow, by our tests."], "caution": "Some of these results are doubtful; see the notes after them.", "values": {"refractive_index_at_long_wavelengths": 2.54, "electronic_permittivity": 6.47, "refractive_index_at_589_nm": 2.99, "refractive_index_at_589_nm_by_polarisation": {"at 17° from c": 2.68, "along b": 2.95, "at 12° from a": 3.3}, "birefringence_at_long_wavelengths": 0.326, "birefringence_at_589_nm": 0.614, "abbe_number": null, "onset_of_direct_absorption_at_1_per_μm_eV": 2.16, "onset_above_band_gap_eV": 0.28, "onset_of_direct_absorption_at_10_per_μm_eV": 2.45, "direct_absorption_at_589_nm_per_μm": 0, "efficiency_of_an_ideal_solar_cell_0.5_μm_thick_by_direct_absorption_percent": 16.5}, "structure": {"cell": {"a": 6.23, "b": 6.332, "c": 13.815, "alpha": 85.1, "beta": 85.35, "gamma": 89.83}, "sites": [["Ba", "2i", 0.228, 0.476, 0.1078], ["Ba", "2i", 0.272, 0.0154, 0.8935], ["Sb", "2i", 0.2351, 0.9694, 0.3745], ["Sb", "2i", 0.2696, 0.621, 0.6253], ["Se", "2i", 0.1554, 0.3748, 0.3823], ["Se", "2i", 0.2114, 0.957, 0.1945], ["Se", "2i", 0.2876, 0.5282, 0.8044], ["Se", "2i", 0.3372, 0.03, 0.6284], ["F", "2i", -0.0001, 0.7511, 0.0016], ["F", "2i", 0.5003, 0.746, 0.0018]], "relaxed_in": "r²SCAN+rVV10", "starting_structure": "a measured one from the Crystallography Open Database"}, "ground_state": {"method": "r²SCAN+rVV10", "program": "dft", "energy_above_hull_meV_per_atom": 0, "magnetic_order": "none"}, "notes_on_the_results": {"notes": ["Every transition is moved up by 0.44 eV, which makes the least direct gap 2.11 eV, as in HSE06. The band gap in HSE06 is 1.88 eV, and without phonons nothing is absorbed between the two.", "The transition across r²SCAN+rVV10's least direct gap, at a point near k = (0.08, 0.48, 0.01), is forbidden or nearly so: its Kane energy 2|p|²/m is under 0.01 eV. The first transition at that point whose mean Kane energy is 1 eV or more lies 1.66 eV higher.", "Some polarisation reaches 1 per μm at 2.14 eV, and at 2.27 eV all of them do, a spread of 0.13 eV. The first polarisation lies at 15° from b and the last at 17° from c, 78° apart.", "Up to 9 eV, the mean ε₂, smoothed, has peaks of 7.5 at 4.4 eV and 7.0 at 6.7 eV.", "The mean index rises by 0.2964 from 656 to 486 nm, for an Abbe number of 6.7, which doesn't count, since the crystal absorbs at or near those wavelengths.", "Sunlight (AM1.5G) offers 17.5 mA/cm² above the band gap of 1.88 eV, of which a film 500 nm thick on a mirror, with no reflection at its front, absorbs 11.4 by direct transitions. With only the radiative loss of a perfect absorber with that gap, a film's efficiency would be 16.5%.", "Spin–orbit coupling, which is left out, narrows the least direct gap by 0.08 eV, and may move the onsets by as much. The absorption at 589 nm could then be much stronger."]}, "run_times": {"this_property": ["HSE06 single point with band energies (20 atoms, 24 k-points, bands at 6 k-points): 45 s on 32 vCPUs (AMD EPYC).", "r²SCAN+rVV10 single point with independent-particle optics, 2 runs (20 atoms, 32 k-points): 31 s (1 k-point for the optics, 56 empty bands) and 19 min (117 empty bands) on 16 vCPUs (AMD EPYC).", "Together these used 5.6 vCPU-hours."]}}